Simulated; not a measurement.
{"guest": "O", "face": "Al₃Ta(110)", "about": "O on the face and between the atoms under it. That bears on whether it gathers at the face of a growing film of Al3Ta, or is buried in it. The face was cut from the crystal with a = 3.85, c = 8.55 Å, with Al outermost.", "coverage": "3 O atoms in the cell, or 4.3 on each nm². One goes under the face while the others stay on their sites.", "method": "Plane-wave PAW DFT in VASP 6.6.1, with its usual datasets at 450 eV. rev-vdW-DF2 made the structures, from the proposals of the learned potential PET-MAD. RPBE, BEEF-vdW and r²SCAN+rVV10 are single points on those, with all lengths scaled to each one's own lattice. The face is an ideal one, in a small cell with no other defect, and energies are electronic unless they say otherwise. The slab is Al42Ta12, 10.8 Å thick with its lowest 18 atoms held, in a cell of 0.70 nm² by 24.4 Å. Its k-mesh is 3×3 for structures and 4×4 shifted for energies, which are extrapolated from a Gaussian smearing of 0.2 eV, and have a dipole correction. The slab's runs have no spin, and each state was tested for a magnet from one start in rev-vdW-DF2. Against rev-vdW-DF2's, lengths are +0.9% in RPBE, +0.2% in BEEF-vdW, -0.5% in r²SCAN+rVV10. A depth is measured from the surface that a ball of radius 4 Å traces as it rolls over the film's nuclei. An atom is on the face where that is negative, shallow down to 2.15 Å, and deep from there to 5 Å.", "search": "PET-MAD relaxed 64 layers on the lone atom's sites, and DFT 2 of them. The layer is the lowest whose atoms all stay apart and on the face. It was then lowered by 1 move of a single atom to a better site on the face. The atom that goes under is PET-MAD's most weakly bound, among those whose removal moves no other by over 0.9 Å, if there are any. PET-MAD relaxed 480 starts of that atom, on the face and under it, and found 66 minima that leave the other atoms on their sites. DFT relaxed the lowest few of each zone, and also started in up to three shallow holes where PET-MAD has no minimum. A zone's state is the lowest that ended there. Any structure in which whole planes of the film had slid was set aside, even if lower, since these values are for the unfaulted film. PET-MAD then tried 96 bands between near minima, and 48 pushes of the atom. A top is the highest saddle that DFT converged on the lowest route that was found between two states, and was followed down on both sides. A route may begin at any site on the face whose depth is less than −0.8 Å, since moves along the face are taken to be easier. A lower state or route may exist, and a hop this near the face needn't have the bulk's barrier. Last, as a test, each buried state with a film atom over 0.6 Å off its clean site was shaken at random, by about 0.08 Å an atom, and relaxed again. One such shake can miss an unstable state.", "known_errors": ["Our check against measurements, mostly quoted ones, had only lone atoms in pure metals, with no halogen and only two on a lattice site. It added the interstitials' zero-point energies. For the deepest H's energy against the enthalpy of solution in the bulk, in 14 cases (H), rev-vdW-DF2 was off by a mean 0.11 eV (24% of their mean size), and by 21% in the changes between them, which met our mark. The first figure is 42% in RPBE, 52% in BEEF-vdW and 23% in r²SCAN+rVV10. For the face's state against the deepest, beside the enthalpy of segregation, in 15 cases (C, S, Si and H), rev-vdW-DF2 was off by a mean 0.29 eV (23% of their mean size), and by 56% in the changes between them, which missed our mark. The first figure is 25% in RPBE, 25% in BEEF-vdW and 30% in r²SCAN+rVV10. Those on a lattice site were off by 0.70 eV (50%) and 0.75 eV (79%), against measurements that we had marked beforehand as weak.", "For the barriers against measured ones, most of which are of diffusion in the bulk and were set beside the inner hop's, in 15 cases (C, H, N and O), rev-vdW-DF2 was off by a mean 0.24 eV (18% of their mean size), and by 34% in the changes between them, which missed our mark. The first figure is 17% in RPBE, 19% in BEEF-vdW and 19% in r²SCAN+rVV10.", "In random samples, the differences between a case's states and tops moved by a mean 0.01 eV (1% of their mean size) and at most 0.10 eV, in 174 cases, with two more k-points each way in rev-vdW-DF2. Lone atoms' formation energies then moved by a mean 0.01 eV (1% of their mean size) and at most 0.14 eV, in 171 cases. The Bader charges' grid wasn't tested.", "Our DFT code, a second code with its own datasets, differed on the energies between states and tops by a mean 0.02 eV (1% of their mean size) and at most 0.14 eV, in 122 cases, and in r²SCAN+rVV10 by a mean 0.02 eV (1% of their mean size) and at most 0.15 eV, in 122 cases. It didn't repeat the formation energies.", "On lattice sites, a larger slab moved those differences in rev-vdW-DF2 by a mean 0.11 eV (13% of their mean size) and at most 0.53 eV, in 18 cases, and the formation energies by a mean 0.09 eV (5% of their mean size) and at most 0.59 eV, in 20 cases.", "Between the atoms, a larger slab moved those differences in rev-vdW-DF2 by a mean 0.08 eV (4% of their mean size) and at most 0.37 eV, in 9 cases, and the formation energies by a mean 0.05 eV (4% of their mean size) and at most 0.20 eV, in 9 cases.", "With three times the starts, on the same potential, 1 of 119 states and 1 of 15 tops were new or over 0.05 eV lower."], "states": {"on the face": {"mean_formation_energy_eV": {"from": "H2O less H2, in the gas", "rev-vdW-DF2": -1.76, "RPBE": -1.32, "BEEF-vdW": -1.65, "r²SCAN+rVV10": -1.81, "range": "0.49 eV, 30% of their mean size", "signs": "agree"}, "in_rev-vdW-DF2": {"depth_Å": -1.2, "height_over_the_clean_face's_outermost_atoms_Å": 0.68, "nearest_neighbours_Å": {"Al": [1.79, 1.79, 1.9]}, "nearest_other_guest_Å": 2.78, "bader_charge_e": -1.72, "largest_move_of_a_film_atom_Å": 0.25, "strain_energy_of_the_film_without_its_guests_on_the_structures_mesh_eV": 0.61, "wavenumbers_cm-1": "373 510 568", "it_and_its_neighbours_Å": "O 0.00 0.00 0.68; Al 1.09 -1.32 0.17; Al 1.09 1.32 0.17; Al -1.17 0.00 -0.81; O 0.18 2.78 0.61; O 0.18 -2.78 0.61"}}, "shallow": {"energy_over_that_on_the_face_eV": {"rev-vdW-DF2": 1.88, "RPBE": 2.06, "BEEF-vdW": 2.02, "r²SCAN+rVV10": 2.16, "range": "0.28 eV, 14% of their mean size", "signs": "agree"}, "in_rev-vdW-DF2": {"depth_Å": 0.25, "height_over_the_clean_face's_outermost_atoms_Å": -0.72, "nearest_neighbours_Å": {"Al": [1.83, 1.84, 2.04], "Ta": [2.1]}, "nearest_other_guest_Å": 4.16, "bader_charge_e": -1.72, "largest_move_of_a_film_atom_Å": 0.66, "strain_energy_of_the_film_without_its_guests_on_the_structures_mesh_eV": 1.09, "wavenumbers_cm-1": "177 435 606", "it_and_its_neighbours_Å": "O 0.00 0.00 -0.72; Al 1.39 -0.23 0.45; Al -1.30 1.22 -1.21; Al 0.96 -0.09 -2.53; Ta -1.25 -1.57 -1.32; O -4.12 1.27 0.68; O 0.22 3.92 0.67"}}, "deep": {"energy_over_that_on_the_face_eV": {"rev-vdW-DF2": 2.58, "RPBE": 2.74, "BEEF-vdW": 2.75, "r²SCAN+rVV10": 2.84, "range": "0.26 eV, 10% of their mean size", "signs": "agree"}, "in_rev-vdW-DF2": {"depth_Å": 3.34, "height_over_the_clean_face's_outermost_atoms_Å": -3.85, "nearest_neighbours_Å": {"Al": [1.95, 1.97, 2.05, 2.11], "Ta": [2.12]}, "nearest_other_guest_Å": 5.31, "bader_charge_e": -1.85, "largest_move_of_a_film_atom_Å": 0.21, "strain_energy_of_the_film_without_its_guests_on_the_structures_mesh_eV": 0.84, "wavenumbers_cm-1": "226 260 457", "it_and_its_neighbours_Å": "O 0.00 0.00 -3.85; Al 0.33 -1.40 -2.53; Al 0.33 1.45 -2.55; Al 0.29 -1.35 -5.36; Al 0.29 1.43 -5.36; Ta -2.11 0.04 -3.97; O -0.51 -2.67 0.72; O 3.77 0.01 0.72"}}}, "barriers": {"rates": "By transition-state theory for one atom, at kT/h over the highest in free energy of the top and the two states, with no tunnelling or count of equivalent paths. Only that atom vibrates, harmonically and as in rev-vdW-DF2, with modes under 50 cm⁻¹ raised to that. At a top it has the two modes across its own motion.", "°C": [200, 300, 400], "from the face to the shallow state": "rev-vdW-DF2's band along the straight way found no saddle, so any is too slight for it to resolve. The barrier is then about the rise from the lower state to the higher, and the way back is nearly free.", "from the shallow state to the deep state": {"route": "PET-MAD's route has 4 saddles, of which DFT tried the highest 3. DFT tried the tops of 3 routes.", "inward": {"no_single_barrier_or_rate": "On PET-MAD the route passes a minimum 1.5 eV under this state, at a depth of -1.2 Å, from which it has to climb 2.6 eV. If it is that deep, it would hold the atom, and the top's height wouldn't give the time that this way takes.", "top_over_this_state_eV": {"rev-vdW-DF2": 1.08, "RPBE": 1.07, "BEEF-vdW": 1.1, "r²SCAN+rVV10": 1.06, "range": "0.04 eV, 4% of their mean size"}}, "outward": {"no_single_barrier_or_rate": "In rev-vdW-DF2 on the structures' mesh, the route passes a minimum 1.60 eV under this state, at a depth of -0.6 Å, from which it has to climb 0.90 eV. That minimum would hold the atom, and the top's height wouldn't give the time that this way takes.", "top_over_this_state_eV": {"rev-vdW-DF2": 0.38, "RPBE": 0.39, "BEEF-vdW": 0.36, "r²SCAN+rVV10": 0.39, "range": "0.03 eV, 8% of their mean size"}}, "top_in_rev-vdW-DF2": {"depth_Å": 2.43, "height_over_the_clean_face's_outermost_atoms_Å": -2.9, "nearest_neighbours_Å": {"Al": [1.78, 1.78, 1.99]}, "nearest_other_guest_Å": 4.65, "bader_charge_e": -1.75, "largest_move_of_a_film_atom_Å": 0.39, "strain_energy_of_the_film_without_its_guests_on_the_structures_mesh_eV": 1.39, "wavenumbers_cm-1": "329 713", "it_and_its_neighbours_Å": "O 0.00 0.00 -2.90; Al -0.24 -1.72 -2.52; Al -0.24 1.71 -2.47; Al 1.69 0.00 -3.94; O -1.05 -2.72 0.73; O 3.20 -0.04 0.64"}, "minima_on_its_two_sides_in_rev-vdW-DF2": {"outer": {"is": "shallow", "depth_Å": 1.68, "eV_against_the_top_on_the_structures_mesh": -0.7}, "inner": {"is": "deep", "depth_Å": 3.32, "eV_against_the_top_on_the_structures_mesh": -0.35}}}}, "run_times": ["rev-vdW-DF2 single points on a crystal at several volumes in VASP (4 atoms): 444 s on 16 vCPUs (AMD EPYC).", "RPBE single points on a crystal at several volumes in VASP (4 atoms): 73 s on 16 vCPUs (AMD EPYC).", "BEEF-vdW single points on a crystal at several volumes in VASP (4 atoms): 571 s on 16 vCPUs (AMD EPYC).", "r²SCAN+rVV10 single points on a crystal at several volumes in VASP (4 atoms): 232 s on 16 vCPUs (AMD EPYC).", "a search with the learned potential PET-MAD, 10 runs (54 to 57 atoms): 17 to 3,096 s each on 16 vCPUs (AMD EPYC, Intel Xeon).", "rev-vdW-DF2 relaxation of a slab in VASP, with the learned potential PET-MAD choosing the steps, 25 runs (54 to 57 atoms): 284 to 908 s each on 16 vCPUs (AMD EPYC, Intel Xeon).", "rev-vdW-DF2 single point on a slab in VASP, with Bader's charges by critic2, 8 runs (54 to 57 atoms): 369 to 734 s each on 16 vCPUs (AMD EPYC, Intel Xeon).", "RPBE, BEEF-vdW and r²SCAN+rVV10 single points on a slab in VASP, 5 runs (54 to 57 atoms): 1,260 to 2,200 s each on 16 vCPUs (AMD EPYC).", "rev-vdW-DF2 test for spin in VASP (54 atoms): 876 s on 16 vCPUs (AMD EPYC).", "rev-vdW-DF2 test for spin, force constants of a guest, and single point without it in VASP, 5 runs (57 atoms): 1,376 to 3,649 s each on 16 vCPUs (AMD EPYC).", "rev-vdW-DF2 search for a saddle in VASP, with the learned potential PET-MAD choosing the steps, 7 runs (57 atoms): 663 to 1,213 s each on 16 vCPUs (AMD EPYC, Intel Xeon).", "rev-vdW-DF2 relaxations from a saddle's two sides in VASP, with the learned potential PET-MAD choosing the steps, 2 runs (57 atoms): 1,024 to 1,616 s each on 16 vCPUs (AMD EPYC).", "rev-vdW-DF2 band between two minima in VASP, with the learned potential PET-MAD choosing the steps, 2 runs (57 atoms): 2,508 to 2,718 s each on 32 vCPUs (AMD EPYC).", "rev-vdW-DF2 relaxation of a molecule, and its single points in four functionals, in VASP, 2 runs (2 to 3 atoms): 132 to 209 s each on 16 vCPUs (AMD EPYC)."]}